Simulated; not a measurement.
{"compound": "In2(CH2SiMe3)4(OSiMe3)2", "formula": "C22H62In2O2Si6", "g_per_mol": 756.9, "ligands_with_charges_guessed_from_their_bond_lengths": {"CH2SiMe3": "C[Si](C)(C)[CH2-], bound by 1 C", "OSiMe3": "C[Si](C)(C)[O-], bound by 1 O to 2 metal atoms"}, "crystal": "The start is a measured structure (at 153 K, Dembowski et al., 1993, doi:10.1107/S0108270192013337; COD 2001514). As it's used here, it's in P-1 and is made of molecules, with 2 C22H62In2O2Si6 in a primitive cell.", "method": "Plane-wave PAW DFT in VASP 6.6.1, at 520 eV, without spin–orbit coupling. rev-vdW-DF2 relaxed the crystal, with its cell and in its starting symmetry unless a mode at Γ proved clearly unstable, and the free molecule. r²SCAN-D4, r²SCAN+rVV10 and, in all but the dearest crystals, PBE0-D4 are single points on those structures. The compound is taken to stay this crystal and to evaporate whole: melting, other crystal forms, the loss of a ligand and decomposition weren't calculated, so a value doesn't show that it can be sublimed. Each molecule is in a cube that keeps it over 9 Å from its images, with a dipole correction. The crystal's k-mesh is 2×2×1 for its energies, in a primitive cell of 9.8×11.8×17.3 Å, and repeats over at least 10.5 Å for its relaxation. PBE0's exact exchange is cut off at 7 Å in both phases. No other size of molecule was tried in the vapour. Its vibrations weren't calculated, so it has no vapour pressure, and the crystal's stability is untested.", "known_errors": ["In a check against measurements, rev-vdW-DF2 met our marks for enthalpies and temperatures, but missed our mark for changes between like compounds. They're mostly halides, carbonyls, cyclopentadienyls and β-diketonates, with no amide or alkoxide. Some vibrations, single points and gases' shapes were redone after its first scores.", "On 69 measured crystals the enthalpy's mean error was 13% in rev-vdW-DF2, 13% in r²SCAN-D4, 19% in r²SCAN+rVV10 and 11% in PBE0-D4, with biases of +8%, +3%, +17% and +3%. Part of that is the measurements', as two of one compound differ by 13% on average, in the 39 that have several. In rev-vdW-DF2 the change between 92 like pairs was off by 14 kJ/mol (81% of its mean size), with the right sign in 40 of the 53 changes of 10 kJ/mol or more.", "On 29, the kelvins at which a measured pressure is reached were off by 8%, 12%, 8% and 12%, in that order of methods, and the pressures by a mean 1.0, 1.6, 1.0 and 1.7 powers of ten. For the 16 metal-organics, hypothetical packings included, log10 of the calculated pressure over the measured one averaged +1.2, +1.9, +0.1 and +2.4, and 9 M(acac)3's entropies of sublimation were 12 to 20% too high, which r²SCAN+rVV10's high enthalpies offset.", "Hypothetical packings were off by 24% in 25 enthalpies and 15% in 6 temperatures, in rev-vdW-DF2. The worst temperature, ZrBr4's, was off by -44%.", "A second DFT program, our DFT code, repeated 44 early crystals' static energies on the same structures. It differed by a mean 1.5% in r²SCAN+rVV10, but was always lower in rev-vdW-DF2: by 4 to 7% for compounds with carbon, and by up to 18% for halides.", "In small crystals, 680 eV (six tested) or finer grids (five) moved the static energies by 0.6% at most. Another 3 Å on the least vacuum and the mesh's least repeat (eleven) moved them by up to 0.3%, or 2% in SbI3. A larger cell for the vibrations moved six crystals' entropies by up to 1.6%, and their lowest optical modes by up to 7%, but in 39 whose first cell had forces of over 0.04 eV/Å it moved the entropy by up to 6%, and in 17 of those a low mode by 10 to 58%. ", "For a random 30 early molecules of over 35 atoms, a longer search of the gas's shapes, from another seed, gained at most 0.6 kJ/mol (0.3% of the static energy). "], "spin": {"net_unpaired_electrons": "0", "about": "No other spin of the crystal's own molecule was calculated. The monomer's spin was chosen separately."}, "sublimation": [{"change": "In2(CH2SiMe3)4(OSiMe3)2, crystal → In2(CH2SiMe3)4(OSiMe3)2, gas", "static_energy_kJ_per_mol": {"rev-vdW-DF2": 160.8, "r²SCAN-D4": 138.3, "r²SCAN+rVV10": 155.3, "PBE0-D4": 140.9, "range": "22.5 kJ/mol, 15% of their mean size"}, "enthalpy_at_298_K_kJ_per_mol_guessed_as_2RT_less": {"rev-vdW-DF2": 155.9, "r²SCAN-D4": 133.3, "r²SCAN+rVV10": 150.3, "PBE0-D4": 135.9, "range": "22.6 kJ/mol, 16% of their mean size"}}, {"change": "1/2 In2(CH2SiMe3)4(OSiMe3)2, crystal → InC11H31OSi3 (the monomer), gas", "static_energy_kJ_per_mol": {"rev-vdW-DF2": 175.8, "r²SCAN-D4": 171.7, "r²SCAN+rVV10": 182.6, "PBE0-D4": 173.2, "range": "10.9 kJ/mol, 6% of their mean size"}, "enthalpy_at_298_K_kJ_per_mol_guessed_as_2RT_less": {"rev-vdW-DF2": 170.8, "r²SCAN-D4": 166.7, "r²SCAN+rVV10": 177.6, "PBE0-D4": 168.2, "range": "10.9 kJ/mol, 6% of their mean size"}}], "parts_of_the_first_static_energy_kJ_per_mol": {"parting_the_rigid_molecules_in_rev-vdW-DF2": 166.8, "their_relaxing_in_the_gas_in_rev-vdW-DF2": -6.0, "the_D4_term_of_r²SCAN-D4": 108.3, "the_D4_term_of_PBE0-D4": 169.0}, "in_rev-vdW-DF2": {"mean_bonds_Å": {"measured": {"In–O": 2.173, "In–C": 2.152}, "relaxed_crystal": {"In–O": 2.207, "In–C": 2.173}, "gas": {"In–O": 2.207, "In–C": 2.174}}, "crystal": {"density_g_per_cm3": 1.303, "short_contacts_between_molecules_Å": {"H···H": 2.15, "C···H": 2.79, "Si···H": 3.36}, "space_group": "P-1", "hall_symbol": "-P 1", "cell_Å_and_degrees": [9.791, 11.771, 17.343, 103.17, 93.474, 95.885], "fractional_sites": "In 0.2750 0.5920 0.3180; In 0.2218 0.7694 0.1937; Si 0.5095 0.8396 0.3347; Si 0.0084 0.4994 0.1762; Si 0.4818 0.3739 0.3112; Si 0.0880 0.7381 0.4670; Si 0.4170 0.7761 0.0317; Si 0.0068 0.9807 0.1726; O 0.3583 0.7623 0.2987; O 0.1188 0.6130 0.2265; C 0.6468 0.7788 0.2718; C 0.5509 0.8262 0.4393; C 0.4992 0.9976 0.3332; C 0.0790 0.4195 0.0832; C 0.8433 0.5527 0.1465; C 0.9751 0.3962 0.2432; C 0.6088 0.4791 0.3872; C 0.5792 0.2656 0.2453; C 0.3559 0.2944 0.3648; C 0.0306 0.7304 0.5678; C 0.1755 0.8906 0.4730; C 0.9311 0.7072 0.3942; C 0.5117 0.9201 0.0911; C 0.5433 0.6917 0.9709; C 0.2767 0.8083 0.9631; C 0.9155 0.8664 0.0856; C 0.8723 0.0653 0.2247; C 0.1330 0.0853 0.1364; C 0.3883 0.4585 0.2505; C 0.2089 0.6255 0.4375; C 0.3371 0.6869 0.0973; C 0.1010 0.9093 0.2424; H 0.6537 0.6871 0.2753; H 0.7494 0.8284 0.2918; H 0.6238 0.7785 0.2087; H 0.5587 0.7342 0.4416; H 0.4719 0.8592 0.4783; H 0.6508 0.8773 0.4645; H 0.4721 0.0083 0.2728; H 0.5990 0.0517 0.3547; H 0.4211 0.0344 0.3717; H 0.0887 0.4743 0.0396; H 0.0087 0.3397 0.0547; H 0.1812 0.3922 0.0947; H 0.8598 0.6099 0.1048; H 0.7989 0.6032 0.1985; H 0.7657 0.4785 0.1166; H 0.9307 0.4393 0.2977; H 0.9019 0.3192 0.2129; H 0.0699 0.3619 0.2612; H 0.5569 0.5302 0.4360; H 0.6671 0.5422 0.3596; H 0.6841 0.4328 0.4141; H 0.6488 0.3118 0.2117; H 0.5083 0.1995 0.2016; H 0.6422 0.2183 0.2793; H 0.2992 0.3565 0.4046; H 0.4095 0.2450 0.4018; H 0.2790 0.2310 0.3232; H 0.1197 0.7428 0.6122; H 0.9624 0.7977 0.5896; H 0.9732 0.6437 0.5654; H 0.2154 0.8979 0.4160; H 0.2627 0.9140 0.5193; H 0.1029 0.9564 0.4883; H 0.9580 0.7107 0.3340; H 0.8570 0.7706 0.4128; H 0.8781 0.6187 0.3910; H 0.4412 0.9780 0.1231; H 0.5643 0.9675 0.0512; H 0.5913 0.9079 0.1352; H 0.4924 0.6079 0.9329; H 0.5932 0.7425 0.9318; H 0.6254 0.6704 0.0099; H 0.2059 0.8650 0.9958; H 0.2147 0.7264 0.9298; H 0.3204 0.8528 0.9191; H 0.9872 0.8127 0.0513; H 0.8587 0.9073 0.0443; H 0.8398 0.8061 0.1061; H 0.9197 0.1383 0.2736; H 0.8007 0.0079 0.2500; H 0.8107 0.1024 0.1833; H 0.2106 0.0396 0.1019; H 0.1888 0.1517 0.1869; H 0.0795 0.1328 0.0981; H 0.3117 0.3995 0.2061; H 0.4595 0.5045 0.2174; H 0.1632 0.5395 0.4455; H 0.3059 0.6494 0.4766; H 0.4152 0.6482 0.1286; H 0.2660 0.6127 0.0608; H 0.0285 0.8672 0.2769; H 0.1731 0.9750 0.2858"}, "gas": {"In2(CH2SiMe3)4(OSiMe3)2": {"search": "The learned potential OrbMol-v2 relaxed 40 shaken starts, with any groups turned, and no other isomer tried. DFT relaxed the shape that it has in the crystal's start, and the potential's lowest. They ended within 0.3 kJ/mol.", "ligand_atoms_at_bonding_distance": "In has 2 C and 2 O (×2)", "dipole_D": 0.32, "structure_Å": "In -0.137 0.822 1.718; In 0.077 -0.540 -1.373; Si -1.182 -2.456 1.303; Si 0.899 2.874 -0.816; Si -2.706 2.309 3.411; Si 3.111 -0.088 2.618; Si -2.609 -1.177 -3.507; Si 2.556 -1.829 -3.460; O -0.408 -1.109 0.712; O 0.603 1.321 -0.299; C -3.036 -2.326 1.007; C -0.879 -2.577 3.154; C -0.496 -3.974 0.434; C -0.570 3.558 -1.774; C 2.402 2.900 -1.940; C 1.201 3.943 0.703; C -2.671 0.885 4.649; C -4.462 2.992 3.326; C -1.547 3.671 4.012; C 4.336 -0.049 4.054; C 2.858 -1.880 2.096; C 3.846 0.880 1.179; C -2.421 -3.003 -3.069; C -4.447 -0.814 -3.723; C -1.729 -0.826 -5.137; C 2.408 -0.271 -4.514; C 4.362 -2.371 -3.459; C 1.517 -3.209 -4.215; C -2.134 1.703 1.739; C 1.487 0.680 3.156; C -1.891 -0.082 -2.170; C 1.994 -1.495 -1.707; H -3.464 -1.470 1.553; H -3.558 -3.235 1.351; H -3.270 -2.191 -0.061; H -1.287 -1.704 3.691; H 0.195 -2.647 3.384; H -1.372 -3.471 3.569; H -0.642 -3.921 -0.658; H -0.996 -4.891 0.786; H 0.584 -4.084 0.627; H -0.708 3.030 -2.731; H -0.417 4.625 -2.008; H -1.508 3.468 -1.203; H 2.239 2.273 -2.832; H 3.304 2.531 -1.427; H 2.607 3.924 -2.292; H 2.041 3.558 1.305; H 1.450 4.976 0.410; H 0.312 3.997 1.354; H -1.644 0.517 4.814; H -3.282 0.035 4.303; H -3.068 1.200 5.628; H -5.172 2.219 2.991; H -4.526 3.832 2.615; H -4.802 3.358 4.308; H -0.514 3.304 4.125; H -1.868 4.063 4.991; H -1.527 4.518 3.307; H 3.952 -0.611 4.921; H 5.302 -0.496 3.766; H 4.531 0.983 4.385; H 2.085 -1.963 1.316; H 2.547 -2.504 2.951; H 3.794 -2.306 1.697; H 3.154 0.893 0.323; H 4.796 0.431 0.847; H 4.052 1.926 1.461; H -1.367 -3.290 -2.918; H -2.820 -3.641 -3.875; H -2.971 -3.256 -2.148; H -4.615 0.242 -3.990; H -4.891 -1.436 -4.517; H -5.002 -1.013 -2.792; H -0.648 -1.025 -5.080; H -1.858 0.230 -5.429; H -2.137 -1.447 -5.950; H 1.386 0.142 -4.509; H 2.674 -0.477 -5.564; H 3.089 0.515 -4.149; H 4.500 -3.290 -2.866; H 5.008 -1.593 -3.021; H 4.724 -2.573 -4.480; H 0.456 -2.931 -4.312; H 1.568 -4.122 -3.598; H 1.883 -3.469 -5.222; H -2.105 2.527 1.004; H -2.803 0.928 1.327; H 1.656 1.712 3.515; H 1.066 0.118 4.010; H -2.524 -0.071 -1.265; H -1.835 0.960 -2.530; H 2.706 -0.833 -1.184; H 1.951 -2.437 -1.133"}, "InC11H31OSi3 (the monomer)": {"search": "The learned potential OrbMol-v2 relaxed 40 shaken starts, with its groups turned and its ligands swung about the metal. DFT relaxed the shape that it has in the crystal's start, and the potential's lowest. The second ended lower, by 2.9 kJ/mol.", "net_unpaired_electrons": 0, "ligand_atoms_at_bonding_distance": "In has 2 C and 1 O", "dipole_D": 2.65, "structure_Å": "In -0.729 -0.635 -0.240; Si 1.964 0.486 -2.165; Si -2.197 2.314 0.340; Si 1.104 -2.022 2.178; O 1.069 -0.466 -1.175; C 3.004 -0.614 -3.282; C 3.107 1.570 -1.131; C 0.888 1.600 -3.245; C -2.715 1.655 2.030; C -3.439 3.608 -0.232; C -0.494 3.108 0.482; C 0.999 -2.994 3.790; C 2.527 -2.648 1.125; C 1.382 -0.199 2.586; C -2.136 0.880 -0.874; C -0.506 -2.213 1.217; H 3.650 -1.277 -2.685; H 3.651 -0.021 -3.948; H 2.365 -1.252 -3.914; H 3.768 2.182 -1.767; H 3.745 0.953 -0.479; H 2.534 2.258 -0.488; H 0.180 1.008 -3.849; H 1.506 2.190 -3.941; H 0.303 2.312 -2.640; H -1.978 0.942 2.437; H -3.686 1.137 1.978; H -2.814 2.474 2.761; H -4.451 3.181 -0.315; H -3.165 4.011 -1.220; H -3.487 4.453 0.474; H 0.265 2.400 0.853; H -0.519 3.958 1.183; H -0.144 3.490 -0.490; H 0.818 -4.063 3.598; H 1.935 -2.909 4.365; H 0.179 -2.625 4.428; H 2.545 -2.108 0.165; H 2.425 -3.725 0.914; H 3.494 -2.496 1.631; H 1.575 0.384 1.669; H 2.258 -0.069 3.242; H 0.516 0.246 3.106; H -1.820 1.200 -1.879; H -3.128 0.404 -0.953; H -1.393 -2.191 1.871; H -0.520 -3.169 0.667"}}}, "run_times": ["r²SCAN single point on a molecule, to choose its spin, in VASP (94 atoms): 100 s on 32 vCPUs (AMD EPYC).", "rev-vdW-DF2 relaxation of a crystal and its cell in VASP (188 atoms): 1,507 s on 16 vCPUs (AMD EPYC).", "single points on a crystal, up to r²SCAN+rVV10, in VASP (188 atoms): 1,355 s on 16 vCPUs (AMD EPYC).", "single points on a crystal, up to PBE0, in VASP (188 atoms): 6,022 s on 16 vCPUs (AMD EPYC).", "rev-vdW-DF2 single point on a molecule in its crystal's shape, in VASP (94 atoms): 203 s on 32 vCPUs (AMD EPYC).", "a search of a molecule's shapes, with the learned potential OrbMol-v2, 3 runs (47 to 94 atoms): 190 to 289 s each on 8 vCPUs (AMD EPYC, Intel Xeon).", "rev-vdW-DF2 relaxation of a molecule in VASP, 2 runs (94 atoms): 979 to 1,414 s each on 32 vCPUs (AMD EPYC, Intel Xeon).", "single points on a molecule, up to r²SCAN+rVV10, in VASP (94 atoms): 709 s on 32 vCPUs (AMD EPYC).", "single points on a molecule, up to PBE0, in VASP (94 atoms): 1,746 s on 32 vCPUs (AMD EPYC).", "r²SCAN single point on a molecule, to choose its spin, in VASP (47 atoms): 85 s on 16 vCPUs (AMD EPYC).", "rev-vdW-DF2 relaxation of a molecule in VASP, 2 runs (47 atoms): 422 to 3,754 s each on 16 vCPUs (Intel Xeon).", "single points on a molecule, up to r²SCAN+rVV10, in VASP (47 atoms): 527 s on 16 vCPUs (AMD EPYC).", "single points on a molecule, up to PBE0, in VASP (47 atoms): 431 s on 16 vCPUs (AMD EPYC)."]}